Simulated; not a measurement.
{"formula": "HgV2O2F8", "space_group": "P-1", "property": "spin–orbit splittings at the band edges", "method": {"name": "r²SCAN with spin–orbit coupling", "program": "dft", "known_error": "In our tests on 11 semiconductors with no atom heavier than tellurium, r²SCAN's split-off energies were typically 5% under the measured ones (in Carrier and Wei, arXiv:cond-mat/0403409), while its gaps are usually too narrow, and its spin splittings have had only one test against measurement (Sakano et al., arXiv:1205.3005)."}, "notes": ["The bands, and so the gap, were made self-consistent with spin–orbit coupling, with no atom moved.", "The crystal has an inversion, which with time reversal keeps every level twofold, so no band's spins are split.", "Coordinates of k are in the reciprocal axes of the conventional cell.", "The remaining notes are on the crystal's structure and ground state.", "In our tests on thirteen oxides of pentavalent V, the gap in r²SCAN was from 13% narrower than the measured one to 30% wider, and more often wider."], "caution": "The crystal's structure or ground state is in some doubt; see the notes after the results.", "values": {"r²SCAN_gap_without_the_coupling_eV": 3.34, "r²SCAN_gap_with_the_coupling_eV": 3.24, "valence_top_at": "zone-boundary point k = (0.5, −0.5, 0)", "conduction_bottom_at": "zone-boundary point k = (0.5, −0.5, 0)", "valence_spin_splitting_meV": 0, "valence_spin_splitting_coefficient_α_eV_Å": 0, "conduction_spin_splitting_meV": 0, "conduction_spin_splitting_coefficient_α_eV_Å": 0}, "structure": {"cell": {"a": 4.799, "b": 5.262, "c": 7.022, "alpha": 73.91, "beta": 73.34, "gamma": 87.93}, "sites": [["Hg", "1a", 0, 0, 0], ["V", "2i", 0.3522, 0.3468, 0.2581], ["O", "2i", 0.3918, 0.2758, 0.478], ["F", "2i", 0.0298, 0.1574, 0.2873], ["F", "2i", 0.1484, 0.6407, 0.2493], ["F", "2i", 0.3199, 0.4443, 0.9093], ["F", "2i", 0.4493, 0.9237, 0.8419]], "relaxed_in": "r²SCAN+rVV10", "starting_structure": "a guess, made by putting other elements into another crystal's structure, and relaxing or resizing it with learned potentials"}, "ground_state": {"method": "r²SCAN+rVV10", "program": "dft", "energy_above_hull_meV_per_atom": 0, "magnetic_order": "none"}, "notes_on_the_results": {"notes": ["Without the coupling, neither edge is a threefold level that lies clear of the other bands, so no split-off energy is given.", "The remaining notes are on the crystal's structure and ground state.", "The crystal's relaxation moved far from the starting structure."]}, "run_times": {"this_property": ["r²SCAN single point (13 atoms, 72 k-points): 8 s on 4 vCPUs (AMD EPYC).", "r²SCAN single point (13 atoms, 240 k-points): 9 s on 16 vCPUs (AMD EPYC).", "r²SCAN single point with band energies (13 atoms, 72 k-points, bands at 215 k-points): 10 s on 16 vCPUs (Intel Xeon).", "r²SCAN single point with band energies, 2 runs (13 atoms, 72 k-points): 11 s (bands at 38 k-points) and 12 s (bands at 30 k-points) on 4 vCPUs (AMD EPYC).", "r²SCAN+SOC single point with band energies (13 atoms, 72 k-points, with a search for the band edges over many further k-points): 15 s on 16 vCPUs (Intel Xeon).", "Together these used 11 vCPU-minutes."]}}